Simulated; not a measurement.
{"molecule": "FSO3H", "what": "The cross section and rate for the ionisation of fluorosulfonic acid by electrons, with its polarisability, in the gas", "formula": "HFO3S", "smiles": "FS(O)(=O)=O", "about": "Each species is calculated as one molecule in vacuum, in its lowest form found. Molecules are chosen to fill series, and some have never been made.", "series": ["The ions of the sulfonic acids RSO3H, in the gas"], "method": {"structure": "The lowest form found of the neutral, a singlet, from starts that the learned potential OrbMol-v2 proposed. It was relaxed in ωB97X-D3(BJ), in PySCF.", "cross_section": "The binary-encounter-Bethe (BEB) model of Kim and Rudd (Phys. Rev. A 50, 3954), a formula with no fitted constant, on the binding and kinetic energies of Hartree–Fock orbitals from PySCF 2.15.1. Those are in def2-TZVP. The level with the largest share (99%) of the orbital that ωB97X-D3(BJ)'s ion lacks is moved to ωB97M-V's vertical ionisation energy, as is any that lies above that, and the others keep Hartree–Fock's energies, which are often too deep. The rates depend strongly on those levels, so they're rougher than the peak. It's the total over all the ions that a collision gives, but leaves out excitation followed by autoionisation. Orbitals of like energies are listed together. Atoms beyond Ne have that basis uncontracted, and SBKJC core potentials, after Huo and Kim (Chem. Phys. Lett. 319, 576). Ionisation from those cores is left out.", "on_G₀W₀'s_levels": "The same sum, on ωB97X-D3(BJ)'s orbitals in that basis, with their binding energies from PySCF's G₀W₀ (density-fitted, by analytic continuation), and with no level moved. Each estimates a band of the photoelectron spectrum, without spin–orbit coupling, though beyond about 20 eV a real band often breaks up into satellites. Levels that DFT puts deeper than 40 eV only keep DFT's energies, and are marked so. A level's make-up is Löwdin's, in the free atoms' orbitals.", "dipole_and_polarisability": "ωB97M-V without its VV10 term, in PySCF, with all electrons in x2c-TZVPPall and diffuse functions. The polarisability is the electronic part alone, from the dipole in small static fields."}, "checks_against_measurements": ["On 13 measured peak cross sections of main-group molecules (etchants, CO2 and halides of Si, Ga, Ge and Sn), BEB on Hartree–Fock's levels is off by a mean of 1.54 Å² (20.6%), and it misses the limits that were set beforehand (20% in values, 50% in their differences, and 85% of those with the right sign). Its mean signed error is -9.8%, and its largest is 3.71 Å². Its differences between related molecules are 38% off, and 10 of the 11 that are clearly not zero have the right sign. On those 13, BEB on G₀W₀'s levels is off by 22.7%, and misses the limits too. On 7 more (alcohols, oxides of nitrogen and C2H2), which are too few to judge, the two are off by 12.5% and 20.6%, or 16.1% and 19.5% with a rough value for SiMe4.", "The rates, and the cross sections away from the peak, aren't checked.", "On 240 measured photoelectron bands up to 20 eV, of 50 small closed-shell molecules with no metal (matched in order), G₀W₀ is off by a mean of 0.24 eV (1.6%) and at most 1.0 eV, which passes the limit of 3% that was set beforehand. On 58 measured first bands of closed shells, many with heavy atoms, G₀W₀ is off by a mean of 0.15 eV (1.3%) and at most 0.5 eV, which passes the limit of 3% that was set beforehand. Radicals' aren't checked.", "On 16 measured polarisabilities (of hydrides, halides, three metallocenes and OsO4), ωB97M-V is off by a mean of 0.31 Å³ (3.6%), which passes the limit of 6% that was set beforehand, as do its trends. It had no case like this one, so this counts as unchecked."], "vertical_ionisation_energy_eV": {"ωB97M-V": 12.87, "PBE0-D3(BJ)": 12.69, "r²SCAN-D4": 12.45, "B2GP-PLYP-D3(BJ)": 13.0, "CCSD(T)": 13.0}, "Hartree–Fock_orbitals_[binding_eV,kinetic_eV,electrons]": [[14.5, 65.8, 2, "moved to the ionisation energy"], [14.9, 64.3, 2], [15.5, 65.0, 2], [16.3, 61.6, 2], [17.4, 66.8, 2], [18.1, 66.1, 2], [19.3, 67.1, 2], [20.3, 71.1, 2], [21.4, 68.7, 4], [23.4, 58.0, 2], [26.1, 61.3, 2], [38.6, 71.7, 2], [39.4, 71.8, 2], [42.1, 65.1, 2], [46.8, 89.4, 2], [561.4, 794.4, 6], [717.9, 1013.4, 2]], "BEB_cross_section_Å²": {"15 eV": 0.1, "20 eV": 0.842, "30 eV": 2.93, "50 eV": 5.39, "70 eV": 6.46, "100 eV": 6.93, "200 eV": 6.29, "500 eV": 4.1, "1000 eV": 2.59}, "its_peak": {"eV": 110, "Å²": 6.95}, "BEB_rate_coefficient_for_Maxwellian_electrons_m³_per_s": {"kT = 2 eV": {"value": 2.1e-17, "with_the_methods'_highest_and_lowest_ionisation_energies": [2e-17, 2.4e-17]}, "kT = 3 eV": {"value": 3.1e-16, "with_the_methods'_highest_and_lowest_ionisation_energies": [3e-16, 3.4e-16]}, "kT = 5 eV": {"value": 3.5e-15, "with_the_methods'_highest_and_lowest_ionisation_energies": [3.4e-15, 3.6e-15]}, "kT = 10 eV": {"value": 2.8e-14, "with_the_methods'_highest_and_lowest_ionisation_energies": [2.8e-14, 2.9e-14]}}, "on_G₀W₀'s_levels": {"G₀W₀_levels_[binding_eV,kinetic_eV,electrons,make-up]": [[13.1, 68.9, 2, "92% O 2p"], [13.5, 67.3, 2, "92% O 2p"], [14.0, 69.4, 2, "85% O 2p"], [14.8, 62.6, 2, "90% O 2p"], [15.6, 67.9, 2, "71% O 2p, 22% F 2p"], [16.3, 69.4, 2, "68% O 2p"], [17.1, 71.7, 2, "47% F 2p, 45% O 2p"], [18.0, 73.6, 2, "56% F 2p, 32% O 2p"], [18.9, 64.0, 4, "42% O 2p, 27% F 2p"], [21.4, 60.8, 2, "36% F 2p, 32% O 2p"], [23.6, 61.0, 2, "34% O 2p"], [33.2, 72.5, 2, "65% O 2s, 28% S 3p"], [34.1, 72.3, 2, "68% O 2s"], [36.3, 70.2, 2, "45% O 2s, 20% F 2s"], [40.4, 81.8, 2, "63% F 2s"], [524.6, 793.8, 6, "100% O 1s", "DFT's"], [675.8, 1012.8, 2, "100% F 1s", "DFT's"]], "BEB_cross_section_Å²": {"15 eV": 0.187, "20 eV": 1.33, "30 eV": 3.81, "50 eV": 6.55, "70 eV": 7.66, "100 eV": 8.09, "200 eV": 7.21, "500 eV": 4.64, "1000 eV": 2.92}, "its_peak": {"eV": 104, "Å²": 8.09}, "BEB_rate_coefficient_for_Maxwellian_electrons_m³_per_s": {"kT = 2 eV": 3.3e-17, "kT = 3 eV": 4.8e-16, "kT = 5 eV": 4.9e-15, "kT = 10 eV": 3.6e-14}, "agreement": "Its first level, at 13.07 eV, is 2% above ωB97M-V's vertical ionisation energy. Its peak is 16% above that on Hartree–Fock's levels, and its rate at kT = 3 eV is 52% above theirs."}, "in_ωB97M-V": {"dipole_moment_D": 2.92, "mean_polarisability_Å³": 4.73}, "atoms_in_ωB97X-D3(BJ)_Å": "F 0.000 0.000 0.000; S 0.802 -1.332 -0.109; O 2.192 -0.743 -0.534; O 0.883 -1.855 1.203; O 0.278 -2.035 -1.210; H 2.701 -0.516 0.258", "run_times": ["ωB97X-D3(BJ) relaxations of a neutral species, with its vibrations, and its single points in four functionals and with spin–orbit coupling, and its ions at that structure, its Hartree–Fock orbitals and its dipole in small fields, in PySCF (6 atoms): 333 s on 4 vCPUs (AMD EPYC).", "ωB97X-D3(BJ) single points of a neutral and its cation, with the neutral's Hartree–Fock orbitals and G0W0 levels, in PySCF (6 atoms): 40 s on 4 vCPUs (AMD EPYC)."]}